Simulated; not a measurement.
{"formula": "MnPdPt4As", "space_group": "P4/mmm", "property": "Bader charges", "method": {"name": "r²SCAN, with Bader's analysis of the density", "program": "our DFT code", "known_error": "In our tests on over 100 crystals, our DFT code's and VASP's mean charges of an element differed by 0.01 e in the median, and by about 0.3 e at most, in perchlorates, where our DFT code's match a calculation with all the electrons."}, "notes": ["A Bader charge is not an oxidation state: in a salt it's usually smaller, and in an alloy it also counts how the atoms share the space.", "Our own script averages the atoms' charges, and gives any maximum of the density on a bond between two like atoms of a non-metal or metalloid to those atoms.", "Electrons between the atoms, as in an electride, count as an atom's unless the density has a maximum there.", "The values leave out spin–orbit coupling.", "The remaining notes are on the crystal's structure and ground state.", "r²SCAN can give a metal moments that are too large, or that the real one lacks, and can choose the wrong order."], "values": {"mean_charges_e": {"Mn": 1.12, "Pd": -0.13, "Pt": -0.36, "As": 0.47}, "mean_basin_volumes_Å3": {"Mn": 10.0, "Pd": 15.1, "Pt": 18.1, "As": 12.6}}, "structure": {"cell": {"a": 3.948, "c": 7.069}, "sites": [["Mn", "1a", 0, 0, 0], ["Pd", "1c", 0.5, 0.5, 0], ["Pt", "4i", 0, 0.5, 0.2777], ["As", "1d", 0.5, 0.5, 0.5]], "relaxed_in": "r²SCAN", "starting_structure": "a calculated one from the Open Quantum Materials Database"}, "ground_state": {"method": "r²SCAN", "program": "our DFT code", "energy_above_hull_meV_per_atom": 17, "magnetic_order": "ferromagnetic"}, "run_times": {"this_property": ["Our DFT code, r²SCAN single point with Bader charges (7 atoms, 784 k-points, spin-polarised): 85 s on 4 vCPUs (AMD EPYC)."]}}